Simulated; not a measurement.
{"material": "amorphous Si₈₉Ca₁₁ oxynitride with 52% N", "nominal_atomic_percent": {"Ca": 4.4, "N": 31.2, "O": 28.8, "Si": 35.6}, "how_its_cells_were_made": "The learned potential PET-MAD-S 1.6 cooled 6 melts of about 102 atoms (starting temperature 3800 to 4300 K) at 85 to 94 K/ps, with its pressure corrected to DFT's, to 45% of their starting temperature, and then to 300 K in a few ps. VASP, in r²SCAN+rVV10 without spin, then relaxed each glass's atoms and volume at 0 K. Springs kept the hot anions from pairing. So fast a quench leaves more disorder than a real glass has, and the composition may really crystallise or unmix.", "cell": "Number 6 of 6. One cell's values scatter about the glass's.", "atoms_in_the_cell": {"Ca": 4, "N": 32, "O": 30, "Si": 37}, "structure": {"method": "A learned potential's quench, last relaxed in r²SCAN+rVV10 by our DFT code.", "cubic_cell_side_angstrom": 10.864, "positions_angstrom": {"Ca": [[2.09, 8.61, 8.82], [4.82, 7.47, 4.15], [6.01, 3.8, 4.27], [7.08, 4.31, 10.83]], "N": [[5.01, 7.72, 0.51], [6.77, 6.47, 7.3], [7.26, 6.34, 1.44], [1.84, 10.1, 4.75], [6.81, 6.19, 4.33], [9.37, 0.3, 1.19], [2.94, 2.41, 9.34], [4.23, 4.53, 7.81], [4.15, 5.02, 10.53], [10.35, 0.84, 5.43], [0.45, 2.92, 1.9], [0.86, 0.96, 7.86], [5.91, 0.57, 8.01], [7.29, 9.26, 1.3], [7.3, 0.38, 5.6], [8.71, 4.62, 3.22], [3.44, 1.63, 6.68], [2.14, 1.89, 4.04], [3.12, 7.96, 5.69], [8.83, 10.17, 3.59], [3.14, 8.81, 2.57], [9.2, 7.83, 8.28], [0.99, 7.41, 4.11], [1.93, 5.5, 5.99], [10.84, 1.69, 10.26], [10.35, 5.2, 7.44], [9.01, 10.81, 7.72], [8.12, 4.36, 6.0], [8.6, 2.29, 3.94], [0.23, 8.88, 2.32], [3.23, 10.01, 7.55], [5.64, 2.88, 9.71]], "O": [[3.43, 6.22, 2.03], [0.62, 7.62, 6.86], [1.6, 3.37, 7.07], [7.18, 0.8, 10.5], [10.86, 5.93, 2.06], [9.02, 6.9, 5.86], [6.55, 0.49, 3.01], [6.58, 3.36, 2.17], [4.96, 1.62, 4.46], [2.76, 7.44, 10.69], [8.88, 2.94, 1.04], [4.46, 7.04, 8.62], [4.59, 0.49, 10.41], [4.6, 5.93, 5.94], [10.71, 3.91, 5.08], [2.71, 1.41, 1.23], [8.53, 9.54, 10.0], [9.04, 7.31, 3.22], [0.11, 9.72, 9.24], [3.1, 3.7, 2.21], [1.65, 4.88, 0.47], [2.1, 10.79, 10.09], [6.98, 7.44, 9.85], [6.99, 9.1, 7.6], [6.18, 9.29, 4.01], [0.33, 0.5, 2.96], [3.8, 3.74, 5.09], [9.54, 2.59, 7.36], [4.69, 10.38, 5.64], [8.17, 4.41, 8.91]], "Si": [[7.26, 9.86, 2.9], [9.46, 9.46, 8.71], [0.93, 0.66, 4.46], [1.69, 8.89, 3.4], [3.44, 4.78, 6.29], [10.61, 7.34, 2.96], [4.41, 0.27, 7.21], [3.52, 2.12, 5.06], [4.24, 3.65, 9.32], [8.94, 4.1, 7.59], [8.05, 10.49, 0.32], [10.03, 6.88, 7.14], [0.65, 0.44, 9.49], [10.18, 1.12, 7.12], [10.13, 1.86, 0.84], [7.89, 6.15, 2.98], [5.89, 0.16, 4.53], [5.86, 1.25, 9.66], [3.12, 1.12, 10.54], [2.09, 2.39, 2.36], [9.13, 3.8, 4.67], [4.23, 6.74, 10.2], [0.5, 4.55, 1.53], [3.5, 7.78, 1.36], [5.15, 6.01, 7.5], [1.69, 7.15, 5.62], [10.1, 10.26, 2.44], [8.75, 0.69, 4.63], [7.62, 6.04, 5.79], [3.18, 4.9, 1.1], [3.03, 9.58, 5.92], [8.12, 3.16, 2.5], [6.74, 7.69, 0.64], [7.45, 7.7, 8.32], [2.18, 2.04, 7.8], [0.63, 4.49, 6.41], [7.32, 10.68, 7.24]]}}, "density": {"method": "The volume that VASP's r²SCAN+rVV10 gave after the learned potential's quench.", "known_error": "It was 4% from the measured density (root mean square) in 45 oxide glasses and dense films.", "g_per_cm3": 2.76}, "thermal_conductivity": {"method": "Calculated by the harmonic theory of Allen and Feldman, in r²SCAN+rVV10 without spin, by our plane-wave PAW DFT code. That relaxed the cell's atoms again at its volume, to 0.003 eV/Å, and found its force constants by perturbation theory, at 500 eV and Γ. They were interpolated to 4×4×4 wavevectors, with the long-ranged forces of the Born charges. A mode's diffusivity sums its couplings to the others by the heat flux, and we gave that sum's delta function a Gaussian's standard deviation of 1.6 meV, which is four spacings of the lower half of the modes. The modes have Bose–Einstein statistics, and the structure is frozen at every temperature. Anharmonicity, the long free paths of sound waves, any electrons' heat and a film's interfaces are left out.", "known_error": "It usually reads low, and it failed its check on films. For about 55 bulk oxide glasses at room temperature, it gave a median 0.8 of the measured value, and 0.65 to 1.1 for eight in ten. About a quarter of those were measured as diffusivities, which we multiplied by our own heat capacities. For 19 oxide and nitride films the median was 0.8 too, but that range was 0.5 to 1.6, and it predicted the changes between one laboratory's films no better than assuming none. In–Zn and In–Ga–Zn oxides read 0.45 to 0.75, and no oxide of Hf or Zr could be checked. Other temperatures are nearly unchecked, and the cold values can be much lower still, as Si₃N₄'s was at 100 K.", "at_300_k_w_per_m_k": 1.07, "along_x_y_and_z_at_300_k_w_per_m_k": [1.13, 1.02, 1.06], "by_temperature_w_per_m_k": {"100 K": 0.433, "150 K": 0.667, "200 K": 0.841, "250 K": 0.971, "300 K": 1.07, "400 K": 1.2, "500 K": 1.28, "600 K": 1.34}}, "dielectric_response": {"method": "Perturbation theory in r²SCAN+rVV10 by our DFT code, on a shifted 2×2×2 mesh, with the ions' part from the harmonic modes at Γ. One soft mode can dominate that part in a cell.", "known_error": "These weren't themselves checked against measurements. In 356 oxide cells both constants were a median 2% above those of a method in VASP, whose static constant erred by about 25% against measured oxides. That one was 1.6 to 1.8 times too high for five of nine films with much La or Zr, and only 0.4 to 0.6 of the four highest measured constants, those of Nb₂O₅, SrTa₂O₆, LaLuO₃ and a bismuth borate.", "electronic_dielectric_constant": 3.17, "static_dielectric_constant": 6.82, "mean_born_charges_e": {"Ca": 2.47, "N": -2.21, "O": -1.88, "Si": 3.17}}, "run_times": ["r²SCAN+rVV10 relaxation, perturbation theory with a field and Allen–Feldman sums in our DFT code (103 atoms): 367 s on 16 vCPUs (AMD EPYC)."]}